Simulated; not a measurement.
{"formula": "TaRh3Ga2", "space_group": "P4/mmm", "property": "optical response and colour of a metal", "method": {"name": "r²SCAN", "program": "dft", "known_error": "In our tests on 21 metals, its reflectance near 633 nm missed the measured one by 4 percentage points in the median, but by 19 to 28 in copper, TiN and AuAl₂, and in an earlier test by 38 in VN."}, "notes": ["The spectrum is that of independent particles, without local fields or spin–orbit coupling. The free electrons' damping isn't calculated, but taken as 0.1 eV. The transitions between bands are smeared by 0.1 eV, and their lifetimes, which would smooth peaks and dips, are left out.", "A reflectance is a flat surface's at normal incidence, and the colour is that of its mirror reflection in daylight. They and ε are means over polarisations. The film is free-standing and has that mean ε, and the sunlight is AM1.5G. The sphere is far smaller than the wavelength, and a value for a range is a mean over photon energy.", "The lowest plasmon is taken as the first energy at which ε₁ rises through zero with an ε₂ under 2, or under 5 if that zero is sharp. The strongest peak of energy loss can lie far higher. Over 8 eV ε₁ often grazes zero, so the plasmon can be many eV wide, and another zero could have counted. Its energy hasn't been tested against measurement."], "values": {"unscreened_plasma_energy_of_free_electrons_eV": 5.28, "least_unscreened_plasma_energy_over_polarisations_eV": 5.09, "polarisation_of_plasmon_and_onset": "none, as they are those of the mean ε", "lowest_plasmon_eV": 21.37, "interband_onset_eV": null, "reflectance_percent": {"450 nm": 49, "550 nm": 57, "633 nm": 56, "650 nm": 55}, "permittivity_at_633_nm": {"ε1": 2.2, "ε2": 24}, "interband_ε2": {"0.5 eV": 17, "0.75 eV": 18, "1 eV": 23, "1.25 eV": 28, "1.5 eV": 27, "2 eV": 23, "3 eV": 14, "5 eV": 9.2}, "colour_CIELAB": {"L*": 80, "a*": -2, "b*": 7, "C*": 8}, "sunlight_absorbed_by_an_opaque_piece_percent": 43, "daylight_through_a_10_nm_film_percent": 21, "width_of_hyperbolic_range_eV": 0.0, "absorption_of_a_small_sphere_in_water_um2_per_um3": {"400 to 700 nm": 14, "700 to 1350 nm": 5.2}, "mean_interband_ε2_from_800_to_2500_nm": 23}, "structure": {"cell": {"a": 2.907, "c": 10.064}, "sites": [["Ta", "1a", 0, 0, 0], ["Rh", "1d", 0.5, 0.5, 0.5], ["Rh", "2h", 0.5, 0.5, 0.189], ["Ga", "2g", 0, 0, 0.3424]], "relaxed_in": "r²SCAN", "starting_structure": "a calculated one from the Alexandria database"}, "ground_state": {"method": "r²SCAN", "program": "dft", "energy_above_hull_meV_per_atom": 20, "magnetic_order": "none"}, "notes_on_the_results": {"notes": ["The free electrons' plasma energy is 5.28 eV (5.4 across c and 5.1 along c). The mean ε₁ first rises through zero at 0.95 eV, but with an ε₂ of 25 that is too damped to count as a plasmon. The lowest zero that is sharp, or has little loss, is the plasmon at 21.37 eV.", "Up to 8 eV, the mean ε₂ of the transitions between bands has a local peak of 29 at 1.4 eV. It is already over 1 at 0.3 eV, the lowest energy that is looked at, so no onset is given. A clear window, in which it stays under 1 just above the plasmon, is looked for only where the plasmon lies under 5 eV.", "At 633 nm, by axis, ε is 7.8 + 22i across c and −8.9 + 26i along c. Depending on the polarisation, it reflects 51% across c and 65% along c, a contrast of 14 points.", "The absorption of a small sphere of it in water has no strong, clear peak between 0.5 and 5 eV, but rises to 50 μm² per μm³ by 5 eV. The sphere's plasmon needs ε₁ near −3.5 and a small ε₂.", "From 1.44 eV to 2.88 eV, ε₁ is negative for one polarisation and positive for another, and that is the widest of several such stretches. But to count as hyperbolic it has to be larger in size than ε₂ in both, and no such range is 0.05 eV wide. Within that stretch it comes nearest at 1.97 eV, where ε is 7.7 + 22i across c and −9.0 + 26i along c."]}, "run_times": {"this_property": ["r²SCAN single point with independent-particle optics (6 atoms, 726 k-points, 363-point k-mesh for the optics, 93 bands, k·p interpolation between the k-points): 36 s on 4 vCPUs (AMD EPYC)."]}}